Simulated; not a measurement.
{"material": "amorphous Si₆₂Na₂₀Li₁₈ oxide", "family": "silicate glasses and oxynitrides", "design": {"base": "Si", "second": "Li", "second_percent": 18, "third": "Na", "third_percent": 20, "fourth": null, "fourth_percent": 0, "nitrogen": 0}, "nominal_atomic_percent": {"Li": 7.41, "Na": 8.23, "O": 58.85, "Si": 25.51}, "method": "The learned potential PET-MAD-S 1.6 cooled 6 melts of about 102 atoms (starting temperature 3700 to 4500 K) at 100 to 120 K/ps, with its pressure corrected to DFT's, to 45% of their starting temperature, and then to 300 K in a few ps. r²SCAN+rVV10 then relaxed each glass's atoms and volume at 0 K. Springs kept the hot anions from pairing. So fast a quench leaves more disorder than a real glass has, and the composition may really crystallise or unmix. VASP then calculated the cells in r²SCAN+rVV10 at one k-point, without spin. A learned potential proposes how the ions follow a strain or a field, and directions in which it slides are pinned. That can leave one cell's modulus a fifth too high. The moduli are Voigt's averages, an upper bound. Neighbours are counted within 1.32 times the cation's usual distance to its three nearest anions, and their means are over the cations. The mean bond length averages each kind of bond's median. The formation energy is from the elements' crystals and molecules, with no correction. The electrons' responses are plain r²SCAN's. The spectrum is of independent electrons on a finer mesh, with the empty bands raised by HSE06's shift. Tauc's line is fitted where α is 30,000 to 200,000 per cm, and no gap is given where it ends well below the cells' lowest transitions. The index is at 633 nm, from ε∞ in a finite field, with that spectrum's dispersion.", "check_against_measurements": {"summary": "Against measurements on dense films and bulk glasses of oxides and oxynitrides, this method's mean error, and its root-mean-square error in a change, were: density 1% low and 5% (45 cases); Young's modulus 18% low and 21% (29 cases); index 1% high and 3% (34 cases); dielectric constant κ 3% low and 37% (76 cases); Tauc gap 13% low and 23% (31 cases, and 1 with no value). Over amorphous materials of all sorts, they were 1% high and 2% for 50 bond lengths, and 1% high and 13% for 53 coordination numbers. No formation energy or thermal conductivity was compared.", "properties": {"density": {"bar": "met", "least_change_taken_as_resolved": "12%"}, "Young's modulus": {"bar": "missed, with an error in a change of 21% (23% among films), against a bar of 11% and 64% for predicting no change", "least_change_taken_as_resolved": "26%"}, "refractive index": {"bar": "missed, with an error in a change of 4.1% among films, against a bar of 3.5% and 19% for predicting no change", "least_change_taken_as_resolved": "7%"}, "dielectric constant κ": {"bar": "missed, with an error in a change of 37% (45% among films), against a bar of 15% and 90% for predicting no change", "least_change_taken_as_resolved": "45%"}, "Tauc gap": {"bar": "missed, with an error in a change of 23%, against a bar of 9% and 39% for predicting no change", "least_change_taken_as_resolved": "26%"}, "mean bond length": {"bar": "missed, with an error in a change of 2.7% among films, against a bar of 2% and 22% for predicting no change", "least_change_taken_as_resolved": "4%"}, "mean coordination number": {"bar": "missed, with an error in a change of 13% (15% among films), against a bar of 10% and 69% for predicting no change", "least_change_taken_as_resolved": "17%"}}}, "density_g_per_cm3": {"mean": 2.314, "standard_error": 0.042, "cells": 6}, "youngs_modulus_gpa": {"mean": 56.837, "standard_error": 3.225, "cells": 6}, "refractive_index": {"mean": 1.495, "standard_error": 0.013, "cells": 4}, "static_dielectric_constant": {"mean": 5.245, "standard_error": 0.17, "cells": 4}, "tauc_gap_ev": {"mean": 6.127, "standard_error": 0.051, "cells": 4}, "mean_coordination": {"mean": 4.123, "standard_error": 0.043, "cells": 6}, "mean_bond_length_angstrom": {"mean": 1.872, "standard_error": 0.008, "cells": 6}, "formation_energy_ev_per_atom": {"mean": -2.809, "standard_error": 0.005, "cells": 6}, "neighbours": {"Li": {"O": {"number": 3.435, "median_distance_angstrom": 1.956}}, "Na": {"O": {"number": 5.12, "median_distance_angstrom": 2.418}}, "O": {"Li": {"number": 0.439, "median_distance_angstrom": 1.956}, "Na": {"number": 0.711, "median_distance_angstrom": 2.418}, "Si": {"number": 1.736, "median_distance_angstrom": 1.626}}, "Si": {"O": {"number": 4.006, "median_distance_angstrom": 1.626}}}, "spectrum": {"note": "Near and below the gap it includes the defect states that so fast a quench leaves.", "photon_energy_ev": [5.1, 5.6, 6.1, 6.6, 7.1, 7.6, 8.1, 8.6, 9.1], "epsilon_2": [0.001, 0.005, 0.023, 0.068, 0.144, 0.227, 0.319, 0.509, 0.708]}, "notes_on_the_results": {"remarks": ["HSE06's highest filled and lowest empty levels at Γ, which may be a defect's, lie 5.48, 5.41, 5.27, 5.18 eV apart in the cells. It puts the six levels on each side of the gap 1.08 eV further apart, on average, than r²SCAN does.", "Tauc's line is fitted to the cells' mean r²SCAN spectrum of independent electrons, raised by that much, where α is 30,000 to 200,000 cm⁻¹. α first reaches 10,000 cm⁻¹ at 6.40 eV and 100,000 cm⁻¹ at 8.40 eV.", "The cells' own indices are 1.458, 1.503, 1.517, 1.502, and those cells' mean density is 2.320 g/cm³."]}, "run_times": ["melt and quench on the learned potential PET-MAD-S 1.6 (with VASP's single points, to correct its pressure), 6 runs (102 atoms): 4,443 to 6,888 s each on 4 vCPUs (AMD EPYC).", "r²SCAN+rVV10 relaxation in VASP, 6 runs (102 atoms): 396 to 1,273 s each on 16 vCPUs (AMD EPYC, Intel Xeon).", "r²SCAN response to a field in VASP, 4 runs (102 atoms): 860 to 1,852 s each on 16 vCPUs (AMD EPYC, Intel Xeon).", "r²SCAN+rVV10 force constants in VASP, 4 runs (102 atoms): 763 to 1,349 s each on 16 vCPUs (AMD EPYC).", "r²SCAN+rVV10 elastic constants in VASP, 6 runs (102 atoms): 1,252 to 2,685 s each on 16 vCPUs (AMD EPYC, Intel Xeon).", "HSE06 levels in VASP, 4 runs (102 atoms): 84 to 167 s each on 16 vCPUs (AMD EPYC).", "r²SCAN optical spectrum in VASP, 4 runs (102 atoms): 523 to 666 s each on 16 vCPUs (AMD EPYC).", "r²SCAN response to a field in VASP (again, by damped steps, as the Born charges had missed their sum rule) (102 atoms): 1,998 s on 16 vCPUs (AMD EPYC)."]}